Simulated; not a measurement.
{"material": "amorphous SiO₂/largely crystalline HfO₂ with an oxide layer of 75% V and 25% Zr", "family": "dipole layers between amorphous silica and largely crystalline hafnia", "design": {"dopant": "Zr", "codopant": "V", "share": 75}, "added_cations_1e14_per_cm2": {"V": 5.44, "Zr": 1.81}, "method": "Learned potentials made this structure. NEP89 quenched the two films, and PET-MAD relaxed them, and then, with every mass set to 25 u, melted the middle of the stack at 5000 K, held it at 3200 K for 4.5 ps, cooled it to 1400 K in 9 ps and then to 100 K, and relaxed it. r²SCAN at 500 eV (PAW, Γ point, dipole correction) then relaxed it for up to 12 steps, towards 0.12 eV/Å. Atoms tagged 0 stayed where the potentials put them, and those tagged 2 moved as one body. The undoped stacks' and crystalline oxides' values were calculated beforehand in the DFT code, with the same PAW files. A threshold shift is the vacuum step of a blank, which is the same stack with a layer of HfO₂, less this stack's.", "check_against_measurements": "This method missed its check: for six elements, differences between mean shifts were 0.32 V off, where 0.25 was allowed and predicting no change gives 0.44. That supports a large change's direction, and not its size. The other quantities are unchecked. No measured shift was compared for V. No measured shift was compared for Zr.", "limits": "There is no silicon channel, gate metal or fixed charge, and the layer was put at the interface by hand. The potentials have no explicit long-range electrostatics. PET-MAD's energies favour large dipoles more than r²SCAN's do, so it probably exaggerates differences between layers. The slab's free faces can set its gap. The melt's height is fixed by an assumed volume for each oxide, which the added thickness mostly repeats.", "note": "This is one small glass. Its step scatters from glass to glass by 0.6 to 1.2 V, depending on the layer, so only the mean of many is a prediction. A state's shares are as the DFT code divides it among the atoms, and another division would give other shares.", "zero_of_the_shifts": "The blank only adds HfO₂ to HfO₂, which should shift nothing, yet its vacuum step lies 0.26 ± 0.05 V from that of the stack with no layer, for an unknown cause. So the zero of these shifts is unsure by about that much, and those from the blank were mostly more negative than the measured ones. This layer's mean shift is negative from the blank and positive from the stack with no layer, so the calculation doesn't show which way it moves a threshold.", "threshold_shift_of_all_cells_V": {"mean": -0.141, "standard_error": 0.065, "cells": 125, "mean_from_the_stack_with_no_layer": 0.126}, "r2SCAN": {"vacuum_step_hafnia_less_silica_eV": -1.566, "slab_gap_eV": 2.047, "highest_filled_state_shares": {"O": 0.95, "Si": 0.03, "Hf": 0.01, "V": 0.0, "Zr": 0.02}, "lowest_empty_state_shares": {"O": 0.25, "Si": 0.0, "Hf": 0.03, "V": 0.72, "Zr": 0.0}, "threshold_shift_V": 0.615, "largest_force_left_eV_per_angstrom": 0.109, "dopants": {"V": {"effective_coordination_number": 3.99, "oxygen_bond_angstrom": 1.723, "share_of_its_oxygens_on_Si": 0.09, "share_of_its_oxygens_on_Hf": 0.61}, "Zr": {"effective_coordination_number": 5.37, "oxygen_bond_angstrom": 2.073, "share_of_its_oxygens_on_Si": 0.2, "share_of_its_oxygens_on_Hf": 0.4}}, "Si_O_Si_bridges": 45, "oxygens_on_one_Si": 6, "O_O_bonds": 0}, "structure_from_the_learned_potentials": {"cell_angstrom": [10.5, 10.5, 30.0], "elements": "O O O O Si O O Si O O O Si O O Si O O Si O O O O O O O O O O Si O Si O Si O O Si O Si O O O O Si O Si O O Si O O Si Si Si O O Si O O O O O Si Si O Si Si O Si Si Si O O O O O O O O O O Hf Hf Hf Hf Hf O Hf O O Hf Hf O O O O O O O O Hf O O O Hf Hf O Hf O O Hf Hf O Hf O O Hf O O O O O O Hf O O Hf Hf Hf O O Hf Hf Hf O Hf O O O O O O O O O V O O O O O V V O O O O O O V O O O V Zr V Zr O O O O O", "tags": "010000101011000010001100101101100111011101101010101010001111111000110110212121212221211122121222221122121221111222212111122112112111222211111221111111111111111111111111111", "positions_angstrom": [[1.927, 1.31, 7.755], [7.551, 9.27, 13.074], [3.949, 4.829, 5.983], [0.362, 1.265, 5.634], [1.901, 1.433, 6.122], [4.692, 8.739, 5.499], [8.062, 3.026, 18.593], [2.369, 4.428, 6.113], [1.458, 0.858, 12.477], [0.579, 6.617, 7.557], [0.589, 6.572, 12.098], [3.776, 5.359, 13.128], [9.398, 4.539, 7.334], [5.057, 4.369, 8.184], [8.849, 8.543, 6.179], [2.846, 0.21, 5.607], [0.06, 9.2, 12.067], [0.757, 1.27, 8.871], [10.086, 7.746, 5.458], [2.122, 8.178, 5.978], [9.098, 0.668, 12.057], [8.699, 5.512, 11.995], [7.41, 8.107, 5.546], [7.438, 3.297, 8.56], [5.184, 2.822, 10.177], [5.612, 6.641, 6.793], [4.912, 7.913, 9.708], [2.166, 8.705, 11.2], [5.364, 5.053, 6.753], [0.535, 4.003, 11.989], [3.93, 2.848, 11.2], [6.166, 9.104, 7.617], [8.04, 3.655, 7.083], [2.597, 3.326, 10.4], [0.432, 5.039, 9.675], [8.919, 8.1, 9.375], [9.86, 1.13, 8.066], [1.31, 10.143, 11.446], [4.018, 1.293, 11.728], [0.308, 2.522, 9.771], [2.357, 2.89, 5.56], [8.209, 9.254, 10.323], [7.53, 6.038, 10.995], [6.804, 4.389, 6.272], [1.034, 3.74, 10.481], [1.598, 4.3, 7.569], [4.849, 9.192, 11.957], [5.981, 8.136, 6.31], [6.615, 0.568, 11.534], [1.528, 5.65, 5.359], [5.09, 0.162, 11.247], [9.491, 1.085, 6.479], [6.096, 3.832, 9.328], [8.904, 10.156, 6.028], [3.611, 9.394, 7.805], [0.962, 7.053, 6.04], [0.762, 2.937, 18.654], [10.455, 7.891, 9.849], [8.17, 6.698, 9.671], [1.136, 0.116, 9.912], [6.582, 4.86, 10.466], [7.95, 10.161, 11.686], [5.039, 7.682, 11.333], [8.875, 8.168, 7.753], [4.966, 9.235, 8.696], [0.256, 5.11, 8.072], [4.094, 6.564, 12.06], [10.213, 5.291, 12.562], [3.306, 9.262, 6.206], [0.702, 7.916, 11.28], [5.006, 0.024, 9.634], [8.444, 2.309, 6.259], [2.614, 6.68, 24.579], [9.476, 0.286, 20.983], [2.61, 1.43, 24.582], [8.195, 8.608, 19.624], [6.112, 9.12, 24.638], [4.967, 8.473, 17.65], [4.359, 1.47, 22.628], [7.893, 5.534, 18.955], [9.613, 5.308, 23.108], [4.362, 2.723, 24.212], [0.863, 7.972, 24.21], [10.298, 1.169, 13.559], [7.861, 7.972, 24.209], [10.134, 10.115, 14.892], [1.104, 1.849, 20.463], [6.193, 0.221, 20.967], [7.861, 1.472, 22.627], [0.862, 2.722, 24.21], [1.022, 6.727, 20.416], [2.613, 9.12, 24.641], [7.987, 0.614, 19.004], [0.864, 4.194, 22.822], [0.858, 1.471, 22.626], [2.612, 3.871, 24.639], [9.611, 6.676, 24.58], [7.859, 6.722, 22.625], [9.15, 2.775, 13.478], [1.528, 2.62, 16.823], [6.11, 6.679, 24.58], [9.612, 3.868, 24.633], [0.05, 7.516, 15.813], [2.614, 0.058, 23.113], [4.379, 0.075, 16.909], [6.112, 1.43, 24.582], [6.112, 5.309, 23.109], [6.545, 7.128, 11.681], [2.304, 4.26, 16.28], [9.792, 4.379, 18.874], [6.389, 9.634, 19.258], [7.862, 9.445, 22.822], [6.112, 0.059, 23.112], [9.613, 9.116, 24.633], [6.113, 3.87, 24.636], [7.968, 1.902, 20.551], [4.36, 6.72, 22.623], [0.275, 8.601, 20.153], [4.821, 5.114, 14.377], [3.135, 1.513, 16.616], [6.066, 2.776, 20.292], [4.362, 4.193, 22.822], [4.362, 7.971, 24.21], [2.585, 5.639, 21.059], [5.808, 2.655, 17.527], [7.862, 2.723, 24.21], [7.756, 6.821, 20.488], [4.275, 1.493, 20.531], [4.362, 9.443, 22.823], [2.582, 0.385, 21.043], [6.21, 4.313, 18.858], [4.36, 6.485, 20.449], [9.614, 0.058, 23.11], [0.866, 9.445, 22.823], [2.612, 5.308, 23.109], [7.862, 4.195, 22.821], [6.185, 5.473, 20.962], [2.87, 7.624, 19.414], [6.089, 5.337, 16.875], [9.629, 5.844, 20.905], [7.533, 4.953, 14.714], [9.612, 1.426, 24.582], [0.861, 6.719, 22.625], [10.082, 4.416, 16.799], [7.228, 1.731, 17.494], [0.596, 0.432, 19.046], [7.905, 8.83, 15.762], [2.658, 9.425, 17.143], [8.021, 2.026, 16.057], [10.253, 5.193, 14.185], [6.678, 8.983, 14.56], [3.313, 7.986, 17.717], [9.752, 9.413, 17.621], [5.848, 7.899, 20.2], [2.835, 6.862, 16.579], [4.55, 0.291, 18.932], [9.693, 2.974, 20.61], [4.514, 5.255, 18.974], [6.152, 5.7, 15.272], [0.611, 5.855, 18.761], [2.401, 5.699, 13.882], [6.46, 0.116, 17.315], [9.686, 8.936, 16.012], [1.332, 5.766, 15.568], [9.872, 9.831, 19.481], [9.08, 3.646, 15.175], [5.442, 10.026, 15.03], [0.31, 2.212, 15.326], [3.978, 3.919, 12.403], [2.841, 2.782, 20.26], [6.031, 7.404, 14.681]]}, "structure_after_r2SCAN": {"cell_angstrom": [10.5, 10.5, 30.0], "elements": "O O O O Si O O Si O O O Si O O Si O O Si O O O O O O O O O O Si O Si O Si O O Si O Si O O O O Si O Si O O Si O O Si Si Si O O Si O O O O O Si Si O Si Si O Si Si Si O O O O O O O O O O Hf Hf Hf Hf Hf O Hf O O Hf Hf O O O O O O O O Hf O O O Hf Hf O Hf O O Hf Hf O Hf O O Hf O O O O O O Hf O O Hf Hf Hf O O Hf Hf Hf O Hf O O O O O O O O O V O O O O O V V O O O O O O V O O O V Zr V Zr O O O O O", "tags": "010000101011000010001100101101100111011101101010101010001111111000110110212121212221211122121222221122121221111222212111122112112111222211111221111111111111111111111111111", "positions_angstrom": [[1.927, 1.31, 7.755], [7.729, 9.475, 13.019], [3.949, 4.829, 5.983], [0.362, 1.265, 5.634], [1.901, 1.433, 6.122], [4.692, 8.739, 5.499], [8.409, 3.536, 18.488], [2.369, 4.428, 6.113], [1.565, 0.949, 12.434], [0.579, 6.617, 7.557], [0.83, 6.56, 11.885], [3.904, 5.475, 13.116], [9.398, 4.539, 7.334], [5.057, 4.369, 8.184], [8.849, 8.543, 6.179], [2.846, 0.21, 5.607], [0.131, 9.193, 12.053], [0.757, 1.27, 8.871], [10.086, 7.746, 5.458], [2.122, 8.178, 5.978], [9.275, 0.84, 11.992], [8.844, 5.598, 11.93], [7.41, 8.107, 5.546], [7.438, 3.297, 8.56], [5.258, 2.916, 10.245], [5.612, 6.641, 6.793], [4.976, 7.939, 9.718], [2.269, 8.825, 11.185], [5.364, 5.053, 6.753], [0.608, 3.996, 11.988], [3.997, 2.907, 11.249], [6.166, 9.104, 7.617], [8.04, 3.655, 7.083], [2.669, 3.346, 10.413], [0.462, 5.04, 9.672], [9.02, 8.181, 9.36], [9.86, 1.13, 8.066], [1.337, 10.206, 11.463], [4.148, 1.351, 11.758], [0.361, 2.545, 9.759], [2.357, 2.89, 5.56], [8.353, 9.378, 10.283], [7.634, 6.111, 10.976], [6.804, 4.389, 6.272], [1.106, 3.754, 10.458], [1.598, 4.3, 7.569], [5.022, 9.275, 11.949], [5.981, 8.136, 6.31], [6.746, 0.685, 11.422], [1.528, 5.65, 5.359], [5.212, 0.24, 11.212], [9.491, 1.085, 6.479], [6.131, 3.892, 9.331], [8.904, 10.156, 6.028], [3.611, 9.394, 7.805], [0.962, 7.053, 6.04], [1.058, 3.385, 18.486], [10.571, 7.98, 9.777], [8.276, 6.789, 9.677], [1.103, 0.134, 9.924], [6.661, 4.966, 10.413], [8.114, 10.332, 11.61], [5.173, 7.76, 11.336], [8.875, 8.168, 7.753], [4.966, 9.235, 8.696], [0.256, 5.11, 8.072], [4.223, 6.632, 12.01], [10.368, 5.397, 12.46], [3.306, 9.262, 6.206], [0.841, 7.981, 11.198], [5.031, 0.05, 9.614], [8.444, 2.309, 6.259], [3.007, 7.278, 24.462], [9.896, 0.857, 20.848], [3.003, 2.029, 24.464], [8.564, 9.157, 19.553], [6.504, 9.718, 24.52], [5.205, 8.901, 17.467], [4.752, 2.068, 22.51], [8.259, 6.059, 18.831], [10.005, 5.907, 22.99], [4.755, 3.321, 24.094], [1.256, 8.57, 24.092], [10.436, 1.596, 13.439], [8.254, 8.571, 24.092], [10.248, 10.576, 14.785], [1.453, 2.346, 20.309], [6.586, 0.792, 20.86], [8.254, 2.071, 22.509], [1.255, 3.32, 24.093], [1.396, 7.244, 20.287], [3.005, 9.718, 24.524], [8.35, 1.138, 18.902], [1.256, 4.792, 22.704], [1.251, 2.069, 22.508], [3.005, 4.47, 24.522], [10.004, 7.275, 24.462], [8.252, 7.32, 22.507], [9.128, 3.081, 13.454], [1.833, 2.999, 16.671], [6.503, 7.277, 24.462], [10.005, 4.466, 24.515], [0.273, 7.966, 15.662], [3.007, 0.657, 22.995], [4.683, 0.507, 16.813], [6.504, 2.028, 24.464], [6.505, 5.907, 22.991], [6.678, 7.209, 11.694], [2.574, 4.685, 16.287], [10.142, 4.877, 18.745], [6.749, 10.175, 19.193], [8.254, 10.044, 22.704], [6.505, 0.657, 22.994], [10.005, 9.715, 24.515], [6.505, 4.469, 24.519], [8.344, 2.456, 20.438], [4.753, 7.318, 22.505], [0.63, 9.115, 20.03], [5.042, 5.295, 14.296], [3.476, 1.962, 16.459], [6.427, 3.318, 20.192], [4.754, 4.791, 22.705], [4.754, 8.569, 24.092], [2.967, 6.181, 20.946], [6.152, 3.137, 17.458], [8.255, 3.321, 24.093], [8.141, 7.351, 20.366], [4.633, 2.052, 20.399], [4.755, 10.042, 22.705], [2.957, 0.939, 20.922], [6.57, 4.838, 18.742], [4.729, 7.031, 20.323], [10.006, 0.656, 22.992], [1.259, 10.043, 22.706], [3.005, 5.906, 22.992], [8.254, 4.793, 22.703], [6.565, 6.038, 20.85], [3.2, 8.138, 19.298], [6.355, 5.768, 16.779], [10.001, 6.398, 20.799], [7.769, 5.395, 14.611], [10.005, 2.025, 24.465], [1.254, 7.318, 22.508], [10.357, 4.941, 16.666], [7.548, 2.18, 17.437], [0.973, 0.906, 18.871], [8.115, 9.109, 15.706], [2.923, 9.927, 17.045], [8.366, 2.405, 16.016], [10.453, 5.488, 14.074], [6.875, 9.272, 14.509], [3.554, 8.454, 17.57], [10.038, 9.871, 17.504], [6.212, 8.438, 20.057], [2.996, 7.328, 16.461], [4.894, 0.789, 18.837], [10.07, 3.528, 20.497], [4.875, 5.777, 18.879], [6.333, 6.028, 15.153], [0.981, 6.336, 18.644], [2.567, 5.913, 13.872], [6.783, 0.565, 17.235], [9.888, 9.359, 15.906], [1.508, 6.128, 15.555], [10.231, 10.344, 19.351], [9.296, 4.052, 15.095], [5.716, 10.405, 14.952], [0.591, 2.706, 15.13], [3.988, 3.99, 12.451], [3.178, 3.301, 20.074], [6.121, 7.73, 14.628]]}, "run_times": ["melt and quench of 2 cells with the learned potential PET-MAD, 64 runs (171 atoms): 2,370 to 6,006 s each on 4 vCPUs (AMD EPYC, Intel Xeon).", "r²SCAN relaxation, 128 runs (171 atoms): 114 to 1,258 s each on 16 vCPUs (AMD EPYC, Intel Xeon).", "HSE06 single point, 3 runs (171 atoms): 1,173 to 1,382 s each on 16 vCPUs (Intel Xeon)."]}